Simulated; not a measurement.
{"formula": "SiC", "space_group": "F-43m", "property": "the elastic constants, and the bulk, shear and Young's moduli", "method": {"name": "small strains, starting from the crystal as relaxed in rev-vdW-DF2", "program": "VASP 6.6.1", "run_in": "rev-vdW-DF2", "as_run": ["VASP strained the relaxed crystal, in rev-vdW-DF2."], "in_general": "The cell is strained slightly along each independent direction, its atoms are relaxed, and the elastic constants are read from the stresses, in the ground state's own method and magnetic order. The moduli are Hill's means for a dense polycrystal at 0 K. They say how a perfect crystal gives at first, and nothing of when it yields or breaks. Our DFT code, VASP or ABINIT gives the forces and stresses, and our own scripts fit the constants to them. Outside our DFT code they also relax the atoms, and they correct VASP's stress for its cutoff."}, "notes": ["VASP strained the relaxed crystal, in rev-vdW-DF2."], "structure": {"cell": {"a": 4.373}, "sites": [["Si", "4a", 0, 0, 0], ["C", "4c", 0.25, 0.25, 0.25]], "relaxed_in": "rev-vdW-DF2", "starting_structure": "a measured one from the Crystallography Open Database"}, "values": {"bulk_modulus_in_GPa": 214, "shear_modulus_in_GPa": 188, "Young's_modulus_in_GPa": 436}, "notes_on_the_results": {"notes": ["Elastic constants in GPa (atoms relaxed under strains of about 1%): C₁₁ = 385, C₁₂ = 129, C₄₄ = 243.", "A polycrystal, by Hill's mean: bulk modulus 214 GPa, shear modulus 188 GPa, Young's modulus 436 GPa, Poisson's ratio 0.16."]}, "run_times": {"this_calculation": ["The learned potential PET-OMat, finite-difference Hessian to precondition DFT's relaxation, 2 runs (2 atoms): 7 s each on 4 vCPUs (AMD EPYC).", "VASP, rev-vdW-DF2 relaxation in a fixed cell for the elastic constants, 2 runs (2 atoms, 10×10×10 k-mesh, 2 steps): 19 to 26 s each on 16 vCPUs (AMD EPYC).", "Together these used 13 vCPU-minutes."]}}